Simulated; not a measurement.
{"formula": "GaAlN2", "space_group": "Pmc2_1", "property": "point defect", "of": {"defect": "interstitial H"}, "method": {"name": "r²SCAN supercell at one k-point, searched from several starting structures in PBEsol, corrected for its size, and set against HSE06's band edges", "program": "VASP 6.6.1, with our DFT code for the band edges and the permittivity, and pydefect 0.10.1 for the correction", "known_error": "Hydrogen's levels were 0.07 eV from measured ones on average in eight semiconductors, though in wide gaps it came out deep where a shallow state is also seen; formation energies were 0.5 eV off for Schottky and Frenkel pairs, nearly all in halides, and a like calculation of neutral oxygen vacancies was 0.8 eV off."}, "notes": ["Charges from +1 to −1 were calculated, in a supercell of 64 atoms whose images lie 9.8 Å apart. There, at one mean-value k-point, away from Γ, VASP relaxed twelve defect structures with PBEsol, and then, with r²SCAN, the best at each charge that the defect held. A relaxation stops, often at its first step in the second functional, once it is predicted to gain under 4 meV more in the first or 8 meV in the second, and that gain is counted. One that runs out of steps may have up to 50 meV left. The size correction (after Kumagai and Oba) uses a static permittivity of 8.6 to 9.7 by axis.", "Only its likeliest places were calculated, so a lower one may have been missed. Only the nearest neighbours are listed, so longer bonds may be left out. HSE06 often makes so wide a gap too narrow, by a few tenths of an eV or, in the widest, by over 2 eV, so levels may lie further from one edge or both than is given, and one just inside the true gap may be missed. The edges' error also passes into the formation energies of charged states, and of those with a shallow or localised carrier.", "The remaining notes are on the crystal's structure and ground state.", "The gap in r²SCAN is typically 20 to 30% too narrow, by our tests."], "caution": "Some of these results are doubtful; see the notes after them.", "structure": {"cell": {"a": 3.145, "b": 5.438, "c": 5.093}, "sites": [["Ga", "2a", 0, 0.1683, 0], ["Al", "2b", 0.5, 0.3342, 0.4995], ["N", "2a", 0, 0.1734, 0.385], ["N", "2b", 0.5, 0.3404, 0.8712]], "relaxed_in": "r²SCAN", "starting_structure": "an ordered model of a disordered alloy, made by putting other elements into a structure from the Materials Project or the Crystallography Open Database and relaxing it with the learned potential PET-OMat"}, "values": {"host_band_gap_eV": 4.38, "stable_charges": [1, -1], "transition_levels": [{"charges": "+1/-1", "above_valence_band_eV": 3.05, "below_conduction_band_eV": 1.33}], "formation_energy_with_fermi_level_at_valence_band_top_eV": {"+1": -0.06, "-1": 6.04}, "formation_energy_with_fermi_level_in_mid_gap_eV": 2.13, "growth_for_these_energies": {"favours_the_defect": "most", "chemical_potentials_from_elements_at_0_K_eV": {"H": -0.71}, "in_equilibrium_with": ["H₂ gas at 1000 K and 1 bar"]}}, "ground_state": {"method": "r²SCAN", "program": "our DFT code", "energy_above_hull_meV_per_atom": 3, "magnetic_order": "none"}, "notes_on_the_results": {"notes": ["Aligned by the mean electrostatic potential, HSE06's valence-band top lies 0.62 eV below r²SCAN's, and its conduction-band bottom 0.20 eV above r²SCAN's, whose gap is 3.57 eV with the supercell's settings. Unless it is said below, a deep level stays put while those edges move, so its depth changes by that edge's shift.", "The level (+1/−1) takes more than one electron at once (negative U), and there the charge 0 lies 0.59 eV higher with its electron self-trapped (and its self-interaction taken out).", "At a charge of +1, it has 1 N at 1.04 Å. At a charge of −1, it has 1 Al at 1.75 Å and 2 Ga at 1.81 Å.", "These further numbers aren't settled. The distortion that traps the electron costs 1.23 eV, so that its light would peak at 2.40 eV.", "With the Fermi level at the valence-band top, the formation energy is 3.58 eV at a charge of 0. By these runs that charge is never stable.", "H₂ is taken as no richer than at 1000 K and 1 bar, and all else is at 0 K. With the Fermi level less than 0.06 eV above the valence-band top its energy is below zero, so it would form until it had pushed the Fermi level back."]}, "run_times": {"this_property": ["Our DFT code, r²SCAN single point (8 atoms, 108 k-points): 5 s on 4 vCPUs (AMD EPYC).", "Our DFT code, HSE06 single point (8 atoms, 72 k-points): 9 s on 16 vCPUs (AMD EPYC).", "Our DFT code, r²SCAN single point with band energies (8 atoms, 250 k-points, bands at 4 k-points): 7 s on 4 vCPUs (AMD EPYC).", "Our DFT code, r²SCAN DFPT Γ-point phonons, permittivity and Born charges with their ground state (8 atoms, 108 k-points, further k-points of its own for the field's response): 10 s on 16 vCPUs (AMD EPYC).", "pydefect, finite-size charge corrections, 18 runs: 2 to 4 s each on 4 vCPUs (AMD EPYC), summing to 52 s.", "Its runs, timed or not, include those on the perfect crystal, and any on an element, but not those behind its hull of competing phases."]}}